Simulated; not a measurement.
{"formula": "Cs2Au2TiTe4", "space_group": "C222", "property": "lattice thermal conductivity", "of": {"temperature_K": 600}, "method": {"name": "the phonons' Boltzmann equation with three-phonon, four-phonon and isotope scattering, and wave-like tunnelling between branches, on forces from r²SCAN+rVV10", "program": "The DFT code, phono3py 4.13 and FourPhonon 1.3, with our own scripts for the force constants", "known_error": "In our tests near 300 K, some in PBEsol, crystals that were too anharmonic for this method or had imaginary modes came out at 0.3 to 4 times the measured value."}, "notes": ["The crystal is taken as perfectly ordered, and any mixing of its elements on one kind of site, as in a solid solution, would usually lower the conductivity, and greatly if their masses differ widely.", "An element's sites are numbered in the order in which the structure lists them.", "Wavevectors q are in the reciprocal axes of the conventional cell.", "The values leave out spin–orbit coupling.", "The remaining notes are on the crystal's structure and ground state.", "Without spin–orbit coupling, a narrow gap in r²SCAN+rVV10 of a compound of Sb, Te, Hg or Tl can be too wide as well as too narrow."], "caution": "Some of these results are doubtful; see the notes after them.", "values": {"conductivity_W_per_m_K": null}, "structure": {"cell": {"a": 6.373, "b": 15.081, "c": 6.364}, "sites": [["Cs", "4k", 0.25, 0.25, 0.2618], ["Au", "2a", 0, 0, 0], ["Au", "2c", 0.5, 0, 0.5], ["Ti", "2b", 0, 0.5, 0], ["Te", "8l", 0.238, 0.396, 0.7633]], "relaxed_in": "r²SCAN+rVV10", "starting_structure": "a calculated one from the Open Quantum Materials Database"}, "ground_state": {"method": "r²SCAN+rVV10", "program": "dft", "energy_above_hull_meV_per_atom": 0, "magnetic_order": "none"}, "notes_on_the_results": {"notes": ["The conductivity isn't settled, since in displacements as large as thermal motion's at 600 K the cubic forces are 34.4% of the harmonic ones, and we trust force constants of the lattice at rest only up to 30%. The fitted force constants give no imaginary phonon.", "Its phonons' widths are on average 13.1% of their frequencies, where we trust this perturbation theory only up to 8%. The solution itself came to 0.26 W/(m K), as a mean over directions. That and the figures below may be far off, and count as no values. In our tests, crystals that were too anharmonic mostly came out at 0.4 to 0.9 times their measured conductivities, but CuI at 4 times. The force constants were fitted to the forces in 158 randomly displaced supercells, with Born charges found by perturbation theory with r²SCAN.", "By direction, the solution came to 0.28 W/(m K) along a, 0.23 along b and 0.28 along c.", "The heat capacity is 1.21 MJ/(m³ K). In displacements as large as classical thermal motion's, the cubic forces are 34% of the harmonic ones. The strongest bonds set that figure, which says little of a loosely held atom. Over all the modes, most of which carry little heat, the phonons' widths are on average 13.1% of their frequencies. Four-phonon collisions make 21% of the scattering of those that carry the heat.", "Half of the heat is carried by phonons below 17 cm⁻¹, and nine tenths below 35, in a spectrum that reaches 279 and whose widest gap runs from 162 to 267. Half is carried by free paths of over 14 nm, in modes that hold 0.33% of the heat capacity. Half is carried by phonons that are faster than 1.3 km/s, and half by those that live longer than 8.6 ps. These medians follow whichever modes still carry the heat, so more scattering can raise them.", "By frequency, in steps of 10 cm⁻¹ from zero, the shares of the heat are 17, 47, 22, 6, 2 and 2%, with 4% above 60. By branch, counted from the lowest at each wavevector, the first 6 carry 38, 21, 27, 5, 1 and 1%, and the other 21 together 7%.", "These are the 8 modes with the largest shares of the heat on this mesh of 1,210 wavevectors, each with its number of equivalent wavevectors, its frequency, speed and lifetime, and their joint share: branch 3 at q = (1/11, 0, 1/11), ×4, 18 cm⁻¹, 2.5 km/s, 17 ps, 4.2%; branch 3 at q = (0, 1/5, 0), ×2, 10 cm⁻¹, 2.2 km/s, 38 ps, 4.1%; branch 3 at q = (0, 0, 1/11), ×2, 13 cm⁻¹, 2.7 km/s, 22 ps, 4.0%; branch 3 at q = (1/11, 0, 0), ×2, 13 cm⁻¹, 2.7 km/s, 21 ps, 3.6%; branch 1 at q = (1/11, 0, 0), ×2, 7 cm⁻¹, 1.4 km/s, 62 ps, 3.0%; branch 1 at q = (1/11, 1/5, 1/11), ×8, 10 cm⁻¹, 1.3 km/s, 22 ps, 2.7%; branch 1 at q = (0, 0, 1/11), ×2, 7 cm⁻¹, 1.4 km/s, 58 ps, 2.6%; branch 3 at q = (1/11, 1/5, 1/11), ×8, 21 cm⁻¹, 2.4 km/s, 6.0 ps, 2.5%. The modes nearest Γ also stand for the longer waves that the mesh misses, so their shares, and those of the lowest frequencies, depend on the mesh. The four-phonon rates are sampled at random, so the lifetime and share of a mode that is scattered mostly that way can be far off.", "It would be 21% higher without four-phonon scattering, the same with one isotope of each element, and the same by relaxation times. Tunnelling between modes gives 33% of it, or 0.09 W/(m K), which is left out of the shares of the heat above. Our own correction for the longest sound waves, which phono3py's mesh samples poorly, gives 11% of the conductivity. In grains of 100 nm, whose walls scatter every phonon, it is 0.23 W/(m K), or 88% as much. That includes 0.09 W/(m K) of tunnelling, which was calculated again with the walls' scattering added to the modes' widths. Of the heat in those grains, tunnelling aside, half is carried below 18 cm⁻¹ and nine tenths below 39, and the lowest three branches carry 83%. With tunnelling, the conductivity within such a grain is 0.24 W/(m K) along a, 0.20 along b and 0.24 along c. Tunnelling isn't calculated again for the mean values without four-phonon scattering and with one isotope of each element, but is held at 0.09 W/(m K).", "By the fitted force constants, the lowest optical mode at Γ is 27 cm⁻¹, with 71% of its kinetic energy on Au (37% on Au1 and 34% on Au2) and 21% on Te; and the lowest mode of the waves that double the cell, at q = (0, 0, 1/2), is 24 cm⁻¹, moving the atoms mostly along a, with 48% of its kinetic energy on Te, 29% on Cs and 19% on Au (17% on Au1). Under 40 cm⁻¹ the fit can be off by tens of cm⁻¹, and can hide a weak instability. A mode can be low because its atoms are heavy, so these shares needn't show which atom is held most loosely.", "At 600 K its phonons are strongly damped. Heat then also shifts their frequencies, which is left out, and can change the value by a third or more.", "A separate calculation of its harmonic spectrum, by frozen waves, found no imaginary mode at its own wavevectors."]}, "run_times": {"this_property": ["Drawing of randomly displaced supercells: 2 s on 4 vCPUs (AMD EPYC).", "r²SCAN+rVV10 single point, 150 runs: from 5 s (27 atoms, 2×2×2 k-mesh) to 35 s (36 atoms, 2×2×2 k-mesh) on 16 vCPUs, summing to 31 min.", "r²SCAN+rVV10 single point, 12 runs (27 atoms, 6 k-points): 22 to 34 s each on 4 vCPUs (Intel Xeon), summing to 5.3 min.", "r²SCAN DFPT permittivity and Born charges with their ground state (9 atoms, 72 k-points, further k-points of its own for the field's response): 34 s on 16 vCPUs (AMD EPYC).", "phono3py and FourPhonon, phonon Boltzmann transport with three-phonon scattering and randomly sampled four-phonon processes, after a fit of force constants to given forces (9 atoms, 1,210 three-phonon q-points): 3.2 min on 16 vCPUs (Intel Xeon).", "Together these used 9.6 vCPU-hours."]}}